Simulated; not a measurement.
{"formula": "Ti2ON2", "space_group": "P1", "property": "electric field gradients and quadrupole couplings", "method": {"name": "r²SCAN", "program": "dft", "known_error": "In our tests on 74 crystals, 83 quadrupole couplings of various elements lay typically 10% from the measured ones, and within 25% four times in five, though small ones can be far off."}, "notes": ["The gradients are for atoms at rest. Vzz is the tensor's principal value of largest size. A coupling is the size of eQVzz/h, for the isotope's tabulated quadrupole moment Q (Stone, IAEA, INDC(NDS)-0833, 2021). A site's number counts its element's sites in the structure's order.", "The remaining notes are on the crystal's structure and ground state.", "The gap in r²SCAN is typically 20 to 30% too narrow, by our tests."], "caution": "Some of these results are doubtful; see the notes after them.", "values": {"sites": {"Ti1": {"Vzz_1e21_V_per_m2": -5.14, "asymmetry": 0.51, "isotope": "49Ti", "quadrupole_coupling_size_MHz": 30.7, "highest_NQR_line_MHz": 6.4}, "Ti2": {"Vzz_1e21_V_per_m2": 5.53, "asymmetry": 0.52, "isotope": "49Ti", "quadrupole_coupling_size_MHz": 33.0, "highest_NQR_line_MHz": 6.88}, "Ti3": {"Vzz_1e21_V_per_m2": -5.27, "asymmetry": 0.74, "isotope": "49Ti", "quadrupole_coupling_size_MHz": 31.5, "highest_NQR_line_MHz": 6.35}, "Ti4": {"Vzz_1e21_V_per_m2": -4.35, "asymmetry": 0.64, "isotope": "49Ti", "quadrupole_coupling_size_MHz": 26.0, "highest_NQR_line_MHz": 5.33}, "Ti5": {"Vzz_1e21_V_per_m2": 4.29, "asymmetry": 0.3, "isotope": "49Ti", "quadrupole_coupling_size_MHz": 25.6, "highest_NQR_line_MHz": 5.44}, "Ti6": {"Vzz_1e21_V_per_m2": 3.88, "asymmetry": 0.67, "isotope": "49Ti", "quadrupole_coupling_size_MHz": 23.2, "highest_NQR_line_MHz": 4.74}, "Ti7": {"Vzz_1e21_V_per_m2": -4.11, "asymmetry": 0.42, "isotope": "49Ti", "quadrupole_coupling_size_MHz": 24.6, "highest_NQR_line_MHz": 5.16}, "Ti8": {"Vzz_1e21_V_per_m2": -4.14, "asymmetry": 0.25, "isotope": "49Ti", "quadrupole_coupling_size_MHz": 24.7, "highest_NQR_line_MHz": 5.27}, "Ti9": {"Vzz_1e21_V_per_m2": -2.45, "asymmetry": 0.93, "isotope": "49Ti", "quadrupole_coupling_size_MHz": 14.6, "highest_NQR_line_MHz": 2.85}, "Ti10": {"Vzz_1e21_V_per_m2": -3.59, "asymmetry": 0.71, "isotope": "49Ti", "quadrupole_coupling_size_MHz": 21.4, "highest_NQR_line_MHz": 4.35}, "Ti11": {"Vzz_1e21_V_per_m2": -5.44, "asymmetry": 0.84, "isotope": "49Ti", "quadrupole_coupling_size_MHz": 32.5, "highest_NQR_line_MHz": 6.43}, "Ti12": {"Vzz_1e21_V_per_m2": -4.19, "asymmetry": 0.61, "isotope": "49Ti", "quadrupole_coupling_size_MHz": 25.0, "highest_NQR_line_MHz": 5.16}, "Ti13": {"Vzz_1e21_V_per_m2": 4.73, "asymmetry": 0.26, "isotope": "49Ti", "quadrupole_coupling_size_MHz": 28.2, "highest_NQR_line_MHz": 6.01}, "Ti14": {"Vzz_1e21_V_per_m2": 4.74, "asymmetry": 0.09, "isotope": "49Ti", "quadrupole_coupling_size_MHz": 28.3, "highest_NQR_line_MHz": 6.06}, "Ti15": {"Vzz_1e21_V_per_m2": 5.82, "asymmetry": 0.91, "isotope": "49Ti", "quadrupole_coupling_size_MHz": 34.8, "highest_NQR_line_MHz": 6.79}, "Ti16": {"Vzz_1e21_V_per_m2": 4.39, "asymmetry": 0.8, "isotope": "49Ti", "quadrupole_coupling_size_MHz": 26.2, "highest_NQR_line_MHz": 5.22}, "O1": {"Vzz_1e21_V_per_m2": 2.04, "asymmetry": 0.91, "isotope": "17O", "quadrupole_coupling_size_MHz": 1.26, "highest_NQR_line_MHz": 0.339}, "O2": {"Vzz_1e21_V_per_m2": 1.96, "asymmetry": 0.95, "isotope": "17O", "quadrupole_coupling_size_MHz": 1.22, "highest_NQR_line_MHz": 0.324}, "O3": {"Vzz_1e21_V_per_m2": 1.83, "asymmetry": 0.64, "isotope": "17O", "quadrupole_coupling_size_MHz": 1.13, "highest_NQR_line_MHz": 0.317}, "O4": {"Vzz_1e21_V_per_m2": -2.03, "asymmetry": 0.91, "isotope": "17O", "quadrupole_coupling_size_MHz": 1.25, "highest_NQR_line_MHz": 0.337}, "O5": {"Vzz_1e21_V_per_m2": 1.92, "asymmetry": 0.92, "isotope": "17O", "quadrupole_coupling_size_MHz": 1.19, "highest_NQR_line_MHz": 0.318}, "O6": {"Vzz_1e21_V_per_m2": 1.77, "asymmetry": 0.67, "isotope": "17O", "quadrupole_coupling_size_MHz": 1.1, "highest_NQR_line_MHz": 0.306}, "O7": {"Vzz_1e21_V_per_m2": -2.12, "asymmetry": 0.87, "isotope": "17O", "quadrupole_coupling_size_MHz": 1.31, "highest_NQR_line_MHz": 0.354}, "O8": {"Vzz_1e21_V_per_m2": 2.07, "asymmetry": 0.76, "isotope": "17O", "quadrupole_coupling_size_MHz": 1.28, "highest_NQR_line_MHz": 0.352}, "N1": {"Vzz_1e21_V_per_m2": 1.06, "asymmetry": 0.62, "Vzz_axis": "at 81° to its shortest bond (to Ti)", "isotope": "14N", "quadrupole_coupling_size_MHz": 0.522, "highest_NQR_line_MHz": 0.472}, "N2": {"Vzz_1e21_V_per_m2": 0.94, "asymmetry": 0.95, "Vzz_axis": "at 34° to its shortest bond (to Ti)", "isotope": "14N", "quadrupole_coupling_size_MHz": 0.466, "highest_NQR_line_MHz": 0.461}, "N3": {"Vzz_1e21_V_per_m2": 1.37, "asymmetry": 0.62, "Vzz_axis": "at 77° to its shortest bond (to Ti)", "isotope": "14N", "quadrupole_coupling_size_MHz": 0.677, "highest_NQR_line_MHz": 0.613}, "N4": {"Vzz_1e21_V_per_m2": 1.19, "asymmetry": 0.96, "Vzz_axis": "at 73° to its shortest bond (to Ti)", "isotope": "14N", "quadrupole_coupling_size_MHz": 0.588, "highest_NQR_line_MHz": 0.582}, "N5": {"Vzz_1e21_V_per_m2": 1.43, "asymmetry": 0.96, "Vzz_axis": "at 77° to its shortest bond (to Ti)", "isotope": "14N", "quadrupole_coupling_size_MHz": 0.706, "highest_NQR_line_MHz": 0.698}, "N6": {"Vzz_1e21_V_per_m2": 1.2, "asymmetry": 0.59, "Vzz_axis": "at 64° to its shortest bond (to Ti)", "isotope": "14N", "quadrupole_coupling_size_MHz": 0.594, "highest_NQR_line_MHz": 0.533}, "N7": {"Vzz_1e21_V_per_m2": 0.59, "asymmetry": 0.63, "Vzz_axis": "at 28° to its shortest bond (to Ti)", "isotope": "14N", "quadrupole_coupling_size_MHz": 0.293, "highest_NQR_line_MHz": 0.266}, "N8": {"Vzz_1e21_V_per_m2": -1.33, "asymmetry": 0.46, "Vzz_axis": "at 14° to its shortest bond (to Ti)", "isotope": "14N", "quadrupole_coupling_size_MHz": 0.66, "highest_NQR_line_MHz": 0.57}, "N9": {"Vzz_1e21_V_per_m2": 1.11, "asymmetry": 0.87, "Vzz_axis": "at 82° to its shortest bond (to Ti)", "isotope": "14N", "quadrupole_coupling_size_MHz": 0.548, "highest_NQR_line_MHz": 0.53}, "N10": {"Vzz_1e21_V_per_m2": 1.35, "asymmetry": 0.56, "Vzz_axis": "at 73° to its shortest bond (to Ti)", "isotope": "14N", "quadrupole_coupling_size_MHz": 0.669, "highest_NQR_line_MHz": 0.596}, "N11": {"Vzz_1e21_V_per_m2": -1.24, "asymmetry": 0.65, "Vzz_axis": "at 18° to its shortest bond (to Ti)", "isotope": "14N", "quadrupole_coupling_size_MHz": 0.615, "highest_NQR_line_MHz": 0.561}, "N12": {"Vzz_1e21_V_per_m2": -0.97, "asymmetry": 0.98, "isotope": "14N", "quadrupole_coupling_size_MHz": 0.477, "highest_NQR_line_MHz": 0.474}, "N13": {"Vzz_1e21_V_per_m2": 1.25, "asymmetry": 0.88, "Vzz_axis": "at 79° to its shortest bond (to Ti)", "isotope": "14N", "quadrupole_coupling_size_MHz": 0.616, "highest_NQR_line_MHz": 0.597}, "N14": {"Vzz_1e21_V_per_m2": 1.3, "asymmetry": 0.77, "Vzz_axis": "at 81° to its shortest bond (to Ti)", "isotope": "14N", "quadrupole_coupling_size_MHz": 0.643, "highest_NQR_line_MHz": 0.607}, "N15": {"Vzz_1e21_V_per_m2": -0.76, "asymmetry": 0.36, "Vzz_axis": "at 39° to its shortest bond (to Ti)", "isotope": "14N", "quadrupole_coupling_size_MHz": 0.376, "highest_NQR_line_MHz": 0.316}, "N16": {"Vzz_1e21_V_per_m2": 1.16, "asymmetry": 0.79, "Vzz_axis": "at 72° to its shortest bond (to Ti)", "isotope": "14N", "quadrupole_coupling_size_MHz": 0.573, "highest_NQR_line_MHz": 0.543}}}, "structure": {"cell": {"a": 8.154, "b": 8.168, "c": 8.165, "alpha": 109.5, "beta": 109.37, "gamma": 109.36}, "sites": [["Ti", "1a", 0, 0, 0], ["Ti", "1a", 0.0056, 0.5162, 0.4917], ["Ti", "1a", 0.0365, 0.2828, 0.8216], ["Ti", "1a", 0.2063, 0.2576, 0.5339], ["Ti", "1a", 0.2538, 0.0481, 0.7767], ["Ti", "1a", 0.2662, 0.5617, 0.311], ["Ti", "1a", 0.2936, 0.842, 0.0418], ["Ti", "1a", 0.452, 0.8022, 0.7549], ["Ti", "1a", 0.4885, 0.578, 0.0713], ["Ti", "1a", 0.5061, 0.0873, 0.5849], ["Ti", "1a", 0.5548, 0.3083, 0.3308], ["Ti", "1a", 0.7124, 0.7597, 0.5384], ["Ti", "1a", 0.7344, 0.0469, 0.2755], ["Ti", "1a", 0.7615, 0.5444, 0.7843], ["Ti", "1a", 0.7973, 0.3454, 0.0397], ["Ti", "1a", 0.97, 0.8103, 0.2512], ["O", "1a", 0.0169, 0.2776, 0.0603], ["O", "1a", 0.2433, 0.5927, 0.0566], ["O", "1a", 0.2844, 0.0965, 0.0655], ["O", "1a", 0.4779, 0.3268, 0.5606], ["O", "1a", 0.7028, 0.5421, 0.0168], ["O", "1a", 0.714, 0.7852, 0.7992], ["O", "1a", 0.7634, 0.8226, 0.3374], ["O", "1a", 0.9756, 0.2769, 0.5618], ["N", "1a", 0.0228, 0.7723, 0.0211], ["N", "1a", 0.0257, 0.5976, 0.2978], ["N", "1a", 0.2022, 0.7776, 0.7506], ["N", "1a", 0.2122, 0.0001, 0.5129], ["N", "1a", 0.2598, 0.5072, 0.5222], ["N", "1a", 0.2997, 0.3275, 0.8286], ["N", "1a", 0.4763, 0.4984, 0.2737], ["N", "1a", 0.4891, 0.8248, 0.5161], ["N", "1a", 0.5156, 0.0425, 0.3258], ["N", "1a", 0.5268, 0.0944, 0.8419], ["N", "1a", 0.5271, 0.8128, 0.0147], ["N", "1a", 0.7419, 0.2751, 0.2396], ["N", "1a", 0.7944, 0.3191, 0.7808], ["N", "1a", 0.7976, 0.5584, 0.5655], ["N", "1a", 0.9727, 0.0123, 0.7395], ["N", "1a", 0.9886, 0.0617, 0.2469]], "relaxed_in": "r²SCAN", "starting_structure": "a calculated one from the Materials Project"}, "ground_state": {"method": "r²SCAN", "program": "dft", "energy_above_hull_meV_per_atom": 62, "magnetic_order": "none"}, "notes_on_the_results": {"notes": ["By Löwdin's projections, N10's p orbital along the axis of Vzz holds 1.38 electrons, and the two across it 1.41 each on average; N3's p orbital along the axis of Vzz holds 1.38 electrons, and the two across it 1.41 each on average; N5's p orbital along the axis of Vzz holds 1.38 electrons, and the two across it 1.42 each on average. These counts move charge from anions to cations, so they compare only between sites with like neighbours, and to about 0.03 electron. In our tests an imbalance of under 0.2 electron followed the gradient poorly.", "Where the asymmetry is near 1, Vzz's sign and axis say little."]}, "run_times": {"this_property": ["r²SCAN single point with electric field gradients (40 atoms, 96 k-points): 47 s on 16 vCPUs (AMD EPYC).", "r²SCAN single point (40 atoms, 96 k-points): 81 s on 16 vCPUs (AMD EPYC).", "Together these used 34 vCPU-minutes."]}}